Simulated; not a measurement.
{"step": "Mo((CH3)3CN)2(N(CH3)2)2* → Mo((CH3)3CN)2(CH3NCH2)(N(CH3)2)* + H*", "covered_by": "N(CH3)2*, 3 in the cell, or 1.7 a nm²", "face": "Mo(110)", "about": "Part of a network of reactions for the thermal atomic layer deposition of Mo on itself. The slab was cut from the crystal at rev-vdW-DF2's lattice (a = 3.149 Å), and is 6.7 Å thick, with its lowest 50% of atoms held. In rev-vdW-DF2's tests of this slab with Cl, CO and an adatom, a finer k-mesh than the energies' moved an energy of adsorption by up to 0.03 eV (1.5%), a wider cell (where the site was the same) by 0.02 eV (0.8%), and more held layers by 0.02 eV (0.9%), where the percentages are of those energies' mean size. ", "method": "Plane-wave PAW DFT in our DFT code. rev-vdW-DF2 made the structures and vibrations, from starts that learned potentials proposed, and r²SCAN+rVV10, optB88-vdW and RPBE are single points on those structures. optB88-vdW is close kin to rev-vdW-DF2, so their agreement shows little. RPBE has no dispersion, so it binds large fragments too weakly, to the slab and to each other. A star marks what is adsorbed. Energies are electronic, with no zero-point energy unless they say so. PET-MAD ran with D3 dispersion. The slab is Mo100, with its lowest 50 atoms held, in a cell of 1.75 nm² by 25 Å, with a dipole correction. Its k-mesh is 2×2 shifted for structures and 3×3 for energies, which are extrapolated from a Gaussian smearing of 0.2 eV. Each energy had a search for lower electronic states. rev-vdW-DF2's also tested for a magnet, and the other methods have spin only where it found one. In a bond or a structure the slab's atoms are marked (s) and the layer's (l), and z is from the slab's highest atom under the layer alone. Atoms count as bonded within 1.22 times the sum of their covalent radii plus 0.1 Å, and hollows of different stacking aren't told apart. Wavenumbers are with the slab held still, so by the reduced mass the stretch of a bond to one of its atoms is too low, by up to about half where that atom is much the lighter. The layer is held still too, so the stretch of a heavy atom's bond to one of its light atoms can be several times too low. The layer's copies are spectators, and whatever the equation names is added to them. Every structure has that same count, which stay whole on the slab but are arranged anew, and its energy is taken against the layer alone, as its own search arranged it, which needn't be the lowest way. What is added can squeeze the spectators into the rest of a small cell, which can cost more than on a wide face at this coverage. Only a metal atom that is added, bare or in a complex, may bond to spectators, and not if one of its ligands is their like. Any other bond to one counts as another species, and so as another step. Whether such a layer would form, or last at a process's temperature, isn't tested here. Each reactant and product is at its lowest found, in a cell of its own with the whole layer. But Mo((CH3)3CN)2(N(CH3)2)2* was sought by landing the free molecule, so a lower form may lie behind a barrier. A path may pass through such a form, and the values still count from the given one.", "the_layer_alone_in_rev-vdW-DF2": {"copies_by_their_bonds": {"N to 2 Mo": 3}}, "search": "The learned potential PET-MAD began 18 scans and 40 guesses with the bonds half made, tried tops in 64 further arrangements of the spectators, and refined the lowest. DFT tried 3 of its lowest paths, and a lower one may exist. Moves between sites, of the spectators too, are taken to be faster than the step.", "known_errors": ["Against 15 barriers of small molecules on Ru, Rh, Ir and NiAl, derived from measurements (three are those of functionals that match molecular beams, one of them RPBE), the mean absolute error was 0.41 eV (46% of the mean size) in rev-vdW-DF2, 0.50 (55%) in r²SCAN+rVV10, 0.35 (39%) in optB88-vdW and 0.16 (18%) in RPBE. On average rev-vdW-DF2 put the 7 from the gas 0.56 eV (77%) too low, the 5 splittings on the surface 0.29 eV (31%) too low and the 3 recombinations 0.28 eV (22%) too high. In rev-vdW-DF2, 29 differences between them of over 0.2 eV (0.87 on average) were 58% off, and 86% had the right sign. So rev-vdW-DF2 missed our pass mark (0.2 eV and 25%, with differences under 50% off and 85% right in sign). RPBE met it. Trends between faces are barely tested. No measured case had a halogen, a precursor or a large ligand, or was on Mo or a silicide.", "In all 26 whole reactions that were checked against tabulated enthalpies (of metal halides, carbonyls and RuO₄), all four methods put the way from the gaseous precursor to the film too far uphill, by a mean 1.6 to 1.9 eV a molecule (47% to 57% of the mean size). Their spread doesn't show this error, and how it's shared among the steps is unknown.", "That check is of clean faces. Among spectators only two values were checked, water's binding among O on Ru and CO's barrier to burning among O on Rh (with 0.44 of a layer, against the measured 0.5), and the mean absolute error was 0.18 eV (20% of the mean size) in rev-vdW-DF2, 0.33 (37%) in r²SCAN+rVV10, 0.18 (21%) in optB88-vdW and 0.27 (30%) in RPBE. These are too few for a pass.", "A lower arrangement may exist. A fragment that is no step's reactant has seldom had such a start.", "Of 161 random states and tops on covered faces, a search twice as long from another seed found one lower by over 0.1 eV for 29 (18%), by 1.12 eV at most, and only a higher one for 25. It found one for 1 of the 2 that had none.", "In 14 random cases with no spin in the narrower cells, VASP's r²SCAN+rVV10 gave the saddles' heights over their two ends within 0.008 eV of this program's on average (1.0% of their mean size), and 0.04 eV at worst."], "outcome": "The top is a saddle that was converged on DFT's forces, with a negative curvature along its mode. DFT relaxations from its two sides gave the structures before and after it. Those could stop at 0.05 eV/Å, so either may be a shelf and no true minimum.", "top_above_the_reactants_eV": {"covered": {"rev-vdW-DF2": 0.49, "r²SCAN+rVV10": 0.46, "optB88-vdW": 0.65, "RPBE": 0.87, "range": "0.41 eV, 66% of their mean size (0.19 eV without RPBE)"}, "clean": {"rev-vdW-DF2": 0.42, "r²SCAN+rVV10": 0.45, "optB88-vdW": 0.49, "RPBE": 0.48}}, "top_above_the_free_molecule_eV": {"covered": {"rev-vdW-DF2": -3.59, "r²SCAN+rVV10": -4.19, "optB88-vdW": -3.59, "RPBE": 1.35, "range": "5.54 eV, 174% of their mean size (0.60 eV without RPBE)", "signs": "differ, but only by RPBE's"}, "clean": {"rev-vdW-DF2": -4.26, "r²SCAN+rVV10": -4.83, "optB88-vdW": -4.19, "RPBE": 0.05}}, "rise_of_the_top_from_the_clean_face_eV": {"rev-vdW-DF2": 0.67, "r²SCAN+rVV10": 0.64, "optB88-vdW": 0.6, "RPBE": 1.3, "range": "0.70 eV, 87% of their mean size (0.07 eV without RPBE)", "signs": "agree"}, "entrance": "PET-MAD pressed the molecule through the layer onto the slab and lifted it off in several ways, and DFT relaxed only the highest point of the lowest one or two, with the height of its centre held and springs that keep its bonds from stretching far, which can raise it. A point whose layer then moved by over 0.8 Å is passed over, so the easiest way in may be lower. It lay 3.9 Å from the slab, and at -0.38 eV against the free molecule in rev-vdW-DF2. So no clear barrier over the gas was seen, but the potential may hide one further in. The layer moved by up to 0.3 Å in that relaxation, so a point further in may lie higher.", "rates": {"about": "By transition-state theory, at kT/h over the highest in free energy of the top and the two sides, with no tunnelling, diffusion or count of equivalent paths. Where two fragments meet, a constant is per site, and is to be multiplied by both coverages. The adsorbate's atoms vibrate harmonically on a rigid slab, with imaginary modes and those under 50 cm⁻¹ raised to that, which understates the entropy of what is loosely bound. They leave out the layer's own vibrations and the entropy of its arrangements. The products apart have no energy here, so no rise to them is counted.", "°C": [200, 300, 400], "forward": {"rev-vdW-DF2_zero_point_change_to_the_top_eV": -0.15, "rev-vdW-DF2_prefactor_over_the_top_at_300_°C_per_s": "4.0e+12", "log10_rate_constant_per_s": {"rev-vdW-DF2": [9.0, 9.7, 10.2], "r²SCAN+rVV10": [9.3, 9.9, 10.3], "optB88-vdW": [7.2, 8.2, 8.9], "RPBE": [5.0, 6.3, 7.3], "range": [4.3, 3.6, 3.0], "range_without_RPBE": [2.1, 1.7, 1.4]}}, "from_the_gas": {"about": "Of an ideal gas that is trapped at every collision, and then either leaves or takes this step, on 15 sites a nm². It assumes a free way to where the path begins, which may be a ready hole in the layer, so the real chance may be orders of magnitude lower.", "collisions_per_site_and_s_at_10_Pa": [4500.0, 4100.0, 3700.0], "log10_chance_per_collision_if_the_way_in_is_free": {"rev-vdW-DF2": [0.0, 0.0, 0.0], "r²SCAN+rVV10": [0.0, 0.0, 0.0], "optB88-vdW": [0.0, 0.0, 0.0], "RPBE": [-24.3, -22.1, -20.5], "range": [24.3, 22.1, 20.5], "range_without_RPBE": [0.0, 0.0, 0.0]}}}, "in_rev-vdW-DF2": {"apart": {"Mo((CH3)3CN)2(N(CH3)2)2*": "Mo to 4 Mo; H to 1 Mo; N to 1 Mo (×3)"}, "along_the_path": {"before": {"eV_against_the_top_on_the_structures_mesh": -0.34, "parting_C44–H47_Å": 1.12, "bonded": "Mo to 4 Mo; N to 1 Mo (×4)"}, "top": {"eV_against_the_top_on_the_structures_mesh": 0.0, "parting_C44–H47_Å": 1.56, "bonded": "Mo to 4 Mo; N to 1 Mo (×4); C to 1 Mo; H to 2 Mo"}, "after": {"eV_against_the_top_on_the_structures_mesh": -1.11, "parting_C44–H47_Å": 2.69, "bonded": "Mo to 4 Mo; N to 1 Mo (×4); C to 3 Mo; H to 1 Mo; H to 3 Mo"}}, "at_the_top": {"bonds_to_the_slab_Å": {"Mo1–Mo(s)": [2.64, 2.67, 2.81, 2.86], "N15–Mo(s)": [2.01], "N29–Mo(s)": [2.0], "N34–Mo(s)": [2.2], "N43–Mo(s)": [2.22], "C44–Mo(s)": [2.44], "H47–Mo(s)": [1.88, 2.04]}, "own_bonds_Å": {"C2–C6": 1.53, "C6–C7": 1.54, "C6–C11": 1.54, "Mo1–N15": 2.03, "C6–N15": 1.49, "C16–C20": 1.54, "C20–C21": 1.54, "C20–C25": 1.54, "Mo1–N29": 2.05, "C20–N29": 1.48, "Mo1–N34": 2.18, "C30–N34": 1.46, "N34–C35": 1.46, "Mo1–N43": 2.21, "C39–N43": 1.46, "N43–C44": 1.42}, "bader_charge_e": -1.93, "bader_charges_e": {"Mo1": 1.21, "C2": 0.02, "C6": 0.35, "C7": 0.01, "C11": -0.0, "N15": -1.13, "C16": 0.01, "C20": 0.36, "C21": 0.01, "C25": 0.01, "N29": -1.13, "C30": 0.26, "N34": -1.1, "C35": 0.26, "C39": 0.28, "N43": -1.11, "C44": 0.16}, "work_function_eV": {"the_layer_alone": 3.85, "with_it": 3.12}, "wavenumbers_cm-1": "983i 69 72 84 90 96 103 106 127 140 149 166 179 188 195 200 224 225 233 237 247 256 267 270 273 280 283 290 303 313 316 320 329 338 365 370 388 402 403 425 461 491 501 506 509 513 522 527 548 656 768 775 843 885 887 893 895 909 917 926 934 935 958 997 1000 1001 1003 1005 1009 1036 1069 1078 1106 1129 1144 1149 1151 1174 1177 1180 1186 1189 1195 1317 1324 1327 1330 1336 1347 1354 1357 1359 1374 1382 1394 1404 1408 1413 1415 1420 1421 1425 1429 1433 1435 1440 1444 1448 1449 1457 1465 1467 2563 2726 2730 2840 2844 2848 2854 2880 2887 2888 2911 2921 2925 2945 2957 2957 2962 2966 2978 2981 2983 2994 3004 3015 3015 3040 3042 3043 3059", "to_the_nearest_spectators_Å": ["H4–H(l) 1.94", "H33–H(l) 2.06", "H19–H(l) 2.29"], "structure_Å": "Mo1 0.00 0.00 2.03; C2 -1.99 2.72 4.11; H3 -2.63 2.99 4.96; H4 -2.08 3.49 3.34; H5 -0.95 2.69 4.47; C6 -2.42 1.37 3.53; C7 -2.06 0.31 4.59; H8 -2.42 -0.70 4.33; H9 -2.50 0.58 5.56; H10 -0.97 0.26 4.74; C11 -3.94 1.43 3.32; H12 -4.37 0.47 2.98; H13 -4.18 2.19 2.55; H14 -4.45 1.71 4.25; N15 -1.69 1.11 2.26; C16 3.76 -1.14 3.61; H17 3.78 -0.10 3.93; H18 4.31 -1.23 2.66; H19 4.30 -1.73 4.37; C20 2.34 -1.70 3.45; C21 2.49 -3.23 3.39; H22 1.54 -3.76 3.35; H23 3.04 -3.59 4.27; H24 3.09 -3.51 2.49; C25 1.51 -1.32 4.69; H26 2.00 -1.66 5.61; H27 0.50 -1.76 4.65; H28 1.42 -0.22 4.75; N29 1.66 -1.18 2.24; C30 0.73 3.11 2.47; H31 0.91 3.35 3.53; H32 -0.35 3.17 2.27; H33 1.26 3.92 1.89; N34 1.24 1.80 2.09; C35 2.64 1.72 2.50; H36 2.77 1.86 3.60; H37 3.24 2.54 2.02; H38 3.06 0.75 2.22; C39 -0.88 -3.07 2.49; H40 0.17 -3.24 2.17; H41 -1.53 -3.88 2.08; H42 -0.91 -3.17 3.59; N43 -1.33 -1.76 2.03; C44 -2.75 -1.68 2.13; H45 -3.17 -2.31 2.94; H46 -3.12 -0.66 2.20; H47 -3.57 -2.61 1.18; Mo(s) -1.79 1.36 0.27; Mo(s) -0.91 -1.26 -0.10; Mo(s) 0.95 1.38 -0.05; Mo(s) 1.82 -1.20 0.24; Mo(s) -3.66 -1.21 -0.07; Mo(s) -2.74 -3.83 -0.22; H(l) -1.60 5.37 3.40; H(l) 3.15 4.67 2.20; H(l) 6.23 -2.47 3.36"}}, "notes": ["In RPBE the reactant lies above the free molecule at this structure, so barriers and rates from that state mean little there."], "run_times": ["a search for a fragment's layers with the learned potential PET-MAD (217 atoms): 5,768 s on 16 vCPUs (AMD EPYC).", "anneals by molecular dynamics, and relaxations with a learned potential, and not DFT (127 atoms): 140 s on one shared H100.", "relaxations with a learned potential, and not DFT (127 atoms): 2 s on one shared H100.", "rev-vdW-DF2 relaxation of a slab in our DFT code, 4 runs (127 atoms): 183 to 674 s each on 16 vCPUs (AMD EPYC, Intel Xeon).", "rev-vdW-DF2 single point on a slab in our DFT code, with a search for lower electronic states, 2 runs (127 atoms): 65 to 1,204 s each on 16 vCPUs (AMD EPYC, Intel Xeon).", "a search for a fragment's poses with the learned potential PET-MAD (147 atoms): 1,526 s on 16 vCPUs (AMD EPYC).", "a search for a step's saddles with the learned potential PET-MAD, 2 runs (147 to 174 atoms): 1,218 to 2,311 s each on 16 vCPUs (AMD EPYC, Intel Xeon).", "a search for a fragment's poses among spectators with the learned potential PET-MAD (174 atoms): 1,993 s on 16 vCPUs (Intel Xeon).", "rev-vdW-DF2 search for a saddle and its ends in our DFT code, with the learned potential PET-MAD choosing the steps (174 atoms): 2,888 s on 16 vCPUs (Intel Xeon).", "r²SCAN+rVV10 single point on a slab in our DFT code, with a search for lower electronic states, 2 runs (127 to 174 atoms): 257 to 988 s each on 16 vCPUs (AMD EPYC, Intel Xeon).", "optB88-vdW single point on a slab in our DFT code, with a search for lower electronic states, 2 runs (127 to 174 atoms): 158 to 238 s each on 16 vCPUs (Intel Xeon).", "RPBE single point on a slab in our DFT code, with a search for lower electronic states, 2 runs (127 to 174 atoms): 202 to 228 s each on 16 vCPUs (Intel Xeon).", "a run of our DFT code that needed more memory (174 atoms): 409 s on 16 vCPUs (AMD EPYC).", "rev-vdW-DF2 single point on a slab in our DFT code, with a search for lower electronic states (174 atoms): 354 s on 32 vCPUs (Intel Xeon).", "rev-vdW-DF2 force constants of an adsorbate by finite differences in our DFT code, 8 runs (174 atoms): 1,387 to 3,427 s each on 16 vCPUs (AMD EPYC, Intel Xeon)."]}